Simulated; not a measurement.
{"formula": "RbTlCeCl6", "space_group": "P-31c", "property": "electric field gradients and quadrupole couplings", "method": {"name": "r²SCAN+rVV10", "program": "dft", "known_error": "In our tests on 74 crystals, 83 quadrupole couplings of various elements lay typically 10% from the measured ones, and within 25% four times in five, though small ones can be far off."}, "notes": ["The gradients are for atoms at rest. Vzz is the tensor's principal value of largest size. A coupling is the size of eQVzz/h, for the isotope's tabulated quadrupole moment Q (Stone, IAEA, INDC(NDS)-0833, 2021).", "Spin–orbit coupling is left out, which can move the gradients at and beside Tl and Ce. In our tests it moved some heavy elements' by next to nothing, and Bi's in Bi₂Se₃ by over half.", "We haven't compared a gradient at Tl with measurement, so the known error doesn't cover it.", "The remaining notes are on the crystal's structure and ground state.", "Without spin–orbit coupling, the gap in r²SCAN+rVV10 of a halide of Tl or Pb is typically about 10% too narrow."], "structure": {"cell": {"a": 7.919, "c": 11.244}, "sites": [["Rb", "2c", "1/3", "2/3", 0.25], ["Tl", "2b", 0, 0, 0], ["Ce", "2d", "2/3", "1/3", 0.25], ["Cl", "12i", 0.0615, 0.3882, 0.6192]], "relaxed_in": "r²SCAN+rVV10", "starting_structure": "a calculated one from the Alexandria database"}, "values": {"sites": {"Rb": {"Vzz_1e21_V_per_m2": 2.32, "asymmetry": 0.0, "isotope": "87Rb", "quadrupole_coupling_size_MHz": 7.49, "highest_NQR_line_MHz": 3.75}, "Tl": {"Vzz_1e21_V_per_m2": 7.72, "asymmetry": 0.0}, "Ce": {"Vzz_1e21_V_per_m2": 3.58, "asymmetry": 0.0}, "Cl": {"Vzz_1e21_V_per_m2": 4.39, "asymmetry": 0.41, "Vzz_axis": "at 14° to its shortest bond (to Ce)", "isotope": "35Cl", "quadrupole_coupling_size_MHz": 8.67, "highest_NQR_line_MHz": 4.45}}}, "ground_state": {"method": "r²SCAN+rVV10", "program": "dft", "energy_above_hull_meV_per_atom": 57, "magnetic_order": "none"}, "notes_on_the_results": {"notes": ["By Löwdin's projections, Cl's p orbital along the axis of Vzz holds 1.72 electrons, and the two across it 1.85 each on average. These counts move charge from anions to cations, so they compare only between sites with like neighbours, and to about 0.03 electron. In our tests an imbalance of under 0.2 electron followed the gradient poorly."]}, "run_times": {"this_property": ["r²SCAN+rVV10 single point with electric field gradients (18 atoms, 81 k-points): 49 s on 16 vCPUs (Intel Xeon).", "r²SCAN+rVV10 single point (18 atoms, 81 k-points): 17 s on 16 vCPUs (AMD EPYC).", "Together these used 18 vCPU-minutes."]}}